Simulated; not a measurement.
{"formula": "SrMg2FeH8", "space_group": "P-3m1", "property": "effective masses", "method": {"name": "r²SCAN without spin–orbit coupling or phonons, as the bare bands' conductivity masses, averaged over each edge's carriers at 300 K", "program": "The DFT code and BoltzTraP2 26.3.1"}, "notes": ["A carrier's mass is the harmonic mean over directions.", "The distance to the next band is the least at one k-point, among the states within 0.1 eV of the edge.", "The remaining notes are on the crystal's structure and ground state.", "The gap in r²SCAN is typically 20 to 30% too narrow, by our tests."], "caution": "Some of these results are doubtful; see the notes after them.", "values": {"electron_mass_mₑ": 0.8, "electron_masses_by_direction_mₑ": {"in the ab plane": 0.86, "along c": 0.7}, "electron_density_of_states_mass_mₑ": 1.7, "effective_density_of_conduction_states_at_300_K_per_cm3": 5.6e+19, "conduction_bottom_at": "M", "distance_to_the_next_conduction_band_eV": 1.27, "hole_mass_mₑ": 7.8, "hole_masses_by_direction_mₑ": {"in the ab plane": 14, "along c": 4.1}, "hole_density_of_states_mass_mₑ": 15, "effective_density_of_valence_states_at_300_K_per_cm3": 1.5e+21, "valence_top_at": "L", "distance_to_the_next_valence_band_eV": 0.05}, "structure": {"cell": {"a": 4.468, "c": 6.539}, "sites": [["Sr", "1a", 0, 0, 0], ["Mg", "2d", "1/3", "2/3", 0.3791], ["Fe", "1b", 0, 0, 0.5], ["H", "2d", "1/3", "2/3", 0.0882], ["H", "6i", 0.1611, 0.8389, 0.643]], "relaxed_in": "r²SCAN", "starting_structure": "a calculated one from the Materials Project"}, "ground_state": {"method": "r²SCAN", "program": "dft", "energy_above_hull_meV_per_atom": 0, "magnetic_order": "none"}, "notes_on_the_results": {"notes": ["HSE06 puts the valence top at Γ, so the holes' masses may differ from these.", "The gap of these bands, 2.25 eV, is well under HSE06's with spin–orbit coupling, 3.86, but HSE06 can overstate the gaps of such compounds, so either may be the nearer."], "on_the_method": {"known_error": "We have no test on bands as narrow as its holes', whose masses depend strongly on the functional, and whose real carriers often hop as small polarons."}}, "run_times": {"this_property": ["r²SCAN single point with band energies, 2 runs (12 atoms, 100 k-points): 7 s (bands at 62 k-points) and 8 s (bands at 152 k-points) on 4 vCPUs (AMD EPYC).", "r²SCAN single point with band energies, 3 runs (12 atoms, 100 k-points): from 5 s (bands at 272 k-points) to 8 s (bands at 320 k-points) on 16 vCPUs (AMD EPYC), summing to 20 s.", "BoltzTraP2, band interpolation and Boltzmann transport (12 atoms, 4 bands, 446 irreducible k-points): 8 s on 4 vCPUs (AMD EPYC).", "Together these used 6.9 vCPU-minutes."]}}